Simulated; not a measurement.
{"formula": "LiTlNbF6", "space_group": "P-31c", "property": "relaxed structure and formation energy", "method": {"name": "r²SCAN", "program": "our DFT code", "known_error": "On oxides and halides in our tests, it missed measured formation enthalpies by 0.07 eV per atom and volumes by 1% on average. Its competing phases and elements may have used any of our builds. Put on one zero, their energies agreed within 0.13 meV per atom in nine of ten, but about one magnetic run in fifty ended in another state."}, "notes": ["A learned potential took the relaxation's first steps, and DFT finished it. No distortion of lower symmetry was looked for, except any that an order of spins or orbitals brings, so the crystal may be unstable against one.", "The values with spin–orbit coupling rest on a further run, with no atom moved and the spins started along c. All the others leave it out. In our tests on six compounds, our DFT code and VASP differed by 0.01 eV per atom on average in the coupling's effect on the formation energy.", "The hull is built from a list of measured and predicted phases of these elements, in the same method. Most of those were relaxed by a learned potential and then loosely by DFT, which in a few left the potential's cell as it was.", "In our tests the cohesive energies of 22 transition metals missed by 0.4 eV per atom on average, and a compound carries its elements' errors in proportion.", "Without spin–orbit coupling, which lowers free atoms of Tl, Pb, Bi and Po, the cohesive energy is too high.", "The formation energy is relative to bcc Li, hcp Tl, bcc Nb and F₂ molecules.", "Our list of phases has no other structure of this formula, so none was compared.", "r²SCAN can choose the wrong magnetic order, or give one to a crystal that really has none."], "caution": "Some of these results are doubtful; see the notes after them.", "structure": {"cell": {"a": 5.408, "c": 11.929}, "sites": [["Li", "2c", "1/3", "2/3", 0.25], ["Tl", "2b", 0, 0, 0], ["Nb", "2d", "2/3", "1/3", 0.25], ["F", "12i", 0.0044, 0.3783, 0.661]], "relaxed_in": "r²SCAN", "before_relaxation": {"source": "a calculated one from the Alexandria database", "space_group": "P-31c", "cell": {"a": 5.552, "c": 11.936}, "sites": [["Li", "2c", "1/3", "2/3", 0.25], ["Tl", "2b", 0, 0, 0], ["Nb", "2d", "2/3", "1/3", 0.25], ["F", "12i", 0.0072, 0.3833, 0.6591]]}}, "values": {"formation_energy_eV_per_atom": -2.967, "energy_above_hull_meV_per_atom": 42, "cohesive_energy_eV_per_atom": 4.67, "band_gap_eV": 0.86, "gap_is_direct": true, "least_direct_gap_eV": 0.86, "density_g_per_cm3": 4.6, "volume_Å3_per_atom": 16.79, "magnetic_order": "ferromagnetic", "kind_of_order_is_decided_in_this_method": false, "net_moment_μB_per_formula_unit": 1.0, "formation_energy_with_spin_orbit_eV_per_atom": -2.944, "band_gap_with_spin_orbit_eV": 0.82, "dimensions_of_bonding": 3, "is_polar": false, "nearest_neighbours_Å": {"Nb–F": 1.99, "Li–F": 2.02, "Tl–F": 2.8}, "neighbours": {"Li": "6 F at 2.02 Å [LiF₆ octahedron, angles 77 to 95°]", "Tl": "6 F at 2.80 Å [TlF₆ octahedron, angles 78 to 102°]", "Nb": "6 F at 1.99 Å [NbF₆ octahedron, angles 78 to 94°]", "F": "1 Nb at 1.99 Å, 1 Li at 2.02 Å and 1 Tl at 2.80 Å"}, "shortest_distances_of_other_pairs_Å": {"Li–Nb": 3.12}, "lowest_mixture_of_other_formulas": [{"formula": "TlNbF6", "space_group": "R-3", "share_of_atoms": 0.635, "formation_energy_eV_per_atom": -3.1, "structure_is_from": "our own calculations"}, {"formula": "LiF", "space_group": "Fm-3m", "share_of_atoms": 0.222, "formation_energy_eV_per_atom": -3.171, "structure_is_from": "the Materials Project"}, {"formula": "Nb2F5", "space_group": "Im-3m", "share_of_atoms": 0.111, "formation_energy_eV_per_atom": -3.022, "structure_is_from": "the Materials Project"}, {"formula": "Tl", "share_of_atoms": 0.032}], "energy_above_that_mixture_meV_per_atom": 42}, "notes_on_the_results": {"notes": ["The lowest orders that were compared lie within 1 meV per magnetic atom of each other, so in this method the crystal would order only below about 10 K, if at all, unless other pairs of spins couple more strongly.", "Through its 6 F, Li shares edges with 3 Nb, and corners with 6 Tl. Through its 6 F, Tl shares corners with 6 Li and 6 Nb. Through its 6 F, Nb shares edges with 3 Li, and corners with 6 Tl.", "The magnetic order is undecided, since the lowest states are too close to rank with confidence.", "The band gap is direct, at M. Both edges of the gap belong to the majority spin.", "Without a U, the gap in r²SCAN of a compound with moments on an open d shell can be several times too narrow."]}, "run_times": {"relaxation_and_ground_state": ["The learned potential PET-MAD, first guess at the structure, which DFT may not use (18 atoms): 11 s on 4 vCPUs (Intel Xeon).", "Our DFT code, r²SCAN single point, 6 runs (18 atoms): from 12 s (75 k-points, light settings) to 28 s (75 k-points, spin-polarised, light settings) on 4 vCPUs (Intel Xeon), summing to 2.0 min.", "Our DFT code, r²SCAN single point, 5 runs (spin-polarised): from 13 s to 30 s (both of those: 36 atoms, 48 k-points, light settings) on 16 vCPUs (Intel Xeon), summing to 1.7 min.", "Our DFT code, r²SCAN relaxation, 3 runs (18 atoms, spin-polarised): from 12 s (150 k-points, 2 steps) to 17 s (75 k-points, 7 steps) on 16 vCPUs (Intel Xeon), summing to 45 s.", "Our DFT code, r²SCAN single point with band energies, 3 runs (18 atoms, spin-polarised): from 10 s (48 k-points, bands at 13 k-points) to 19 s (150 k-points, bands at 70 k-points) on 16 vCPUs (Intel Xeon), summing to 40 s.", "Our DFT code, r²SCAN+SOC single point with band energies (18 atoms, 48 k-points, bands at 13 k-points): 21 s on 16 vCPUs (Intel Xeon).", "Together these used 64 vCPU-minutes."]}}